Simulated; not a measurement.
{"material": "amorphous SiO₂/largely crystalline HfO₂ with an oxide layer of 50% Bi and 50% Sc, at 3.6×10¹⁴ cations/cm²", "family": "thinner and thicker dipole layers between amorphous silica and largely crystalline hafnia", "design": {"dopant": "Sc", "codopant": "Bi", "share": 50, "cations": 4}, "added_cations_1e14_per_cm2": {"Bi": 1.81, "Sc": 1.81}, "method": "Learned potentials made this structure. NEP89 quenched the two films, and PET-MAD relaxed them, and then, with every mass set to 25 u, melted the middle of the stack at 5000 K, held it at 3200 K for 4.5 ps, cooled it to 1400 K in 9 ps and then to 100 K, and relaxed it. r²SCAN at 500 eV (PAW, Γ point, dipole correction) then relaxed it for up to 12 steps, towards 0.12 eV/Å. Atoms tagged 0 stayed where the potentials put them, and those tagged 2 moved as one body. The undoped stacks' and crystalline oxides' values were calculated beforehand in the DFT code, with the same PAW files. A threshold shift is the vacuum step of a blank, which is the same stack with a layer of HfO₂, less this stack's. The blank's layer has as many cations as this one. What HSE06 adds to the blank is taken from a blank with eight. No cell was tested for whether bonds still join the silica to the hafnia.", "check_against_measurements": "At this dose the method failed its check. With La, Al and Y, mean shifts from the blank were 0.165 V off, where predicting no shift gives 0.166, though the three came out in the measured order. From the stack with no layer, which wasn't the check's zero, they were 0.05 V off. The measured values were interpolated or scaled from other doses, and the other elements and quantities are unchecked at this one. No measured shift was compared for Bi. Measured with Sc alone, in other stacks: −0.05 V for a whole film of its oxide, with fixed charge taken out (Adachi et al., ECS Transactions 11(4), 157, 2007).", "limits": "There is no silicon channel, gate metal or fixed charge, and the layer was put at the interface by hand. The potentials have no explicit long-range electrostatics. PET-MAD's energies favour large dipoles more than r²SCAN's do, so it probably exaggerates differences between layers. The slab's free faces can set its gap. The melt's height is fixed by an assumed volume for each oxide, which the added thickness mostly repeats.", "note": "This is one small glass. Its step scatters from glass to glass by 0.6 to 1.2 V, depending on the layer, so only the mean of many is a prediction. A state's shares are as the DFT code divides it among the atoms, and another division would give other shares.", "zero_of_the_shifts": "The blank only adds HfO₂ to HfO₂, which should shift nothing, yet its vacuum step lies 0.21 ± 0.05 V from that of the stack with no layer, for an unknown cause. So the zero of these shifts is unsure by about that much, and those from the blank were mostly more negative than the measured ones.", "threshold_shift_of_all_cells_V": {"mean": -0.332, "standard_error": 0.062, "cells": 126, "mean_from_the_stack_with_no_layer": -0.119}, "r2SCAN": {"vacuum_step_hafnia_less_silica_eV": -0.308, "slab_gap_eV": 3.986, "highest_filled_state_shares": {"Si": 0.0, "O": 0.95, "Hf": 0.05, "Sc": 0.0, "Bi": 0.0}, "lowest_empty_state_shares": {"Si": 0.02, "O": 0.43, "Hf": 0.08, "Sc": 0.04, "Bi": 0.44}, "threshold_shift_V": -0.381, "largest_force_left_eV_per_angstrom": 0.064, "dopants": {"Bi": {"effective_coordination_number": 2.96, "oxygen_bond_angstrom": 2.096, "share_of_its_oxygens_on_Si": 0.17, "share_of_its_oxygens_on_Hf": 0.67}, "Sc": {"effective_coordination_number": 4.19, "oxygen_bond_angstrom": 2.028, "share_of_its_oxygens_on_Si": 0.38, "share_of_its_oxygens_on_Hf": 0.62}}, "Si_O_Si_bridges": 46, "oxygens_on_one_Si": 4, "O_O_bonds": 0}, "structure_from_the_learned_potentials": {"cell_angstrom": [10.5, 10.5, 28.0], "elements": "Si O O O O O O O O O Si O Si O O Si Si Si O O O O Si O O O O O Si O O Si O O O Si Si O O O O O O O O Si O Si O O Si Si Si O Si Si Si Si O O Si O O Si O O O Si O O Si O O O Hf Hf Hf O O Hf Hf O O O O Hf O O O Hf O O Hf O O O Hf O O Hf Hf Hf O Hf O O O O Hf O Hf O O O Hf Hf O O O O Hf O Hf O Hf O O O O Hf O O O O O O O Hf O O O O Hf Hf Sc Sc O O Bi O O Bi O O", "tags": "1011111110001011000010010010010011111100010010001011111110001100110001112112111111112222111212121212212112212222211121222121221212221121112112221111111111", "positions_angstrom": [[6.752, 4.228, 11.618], [1.604, 3.578, 8.733], [9.082, 1.708, 9.487], [10.189, 3.678, 10.65], [7.648, 5.516, 12.071], [8.086, 9.858, 10.133], [7.137, 0.129, 12.625], [5.91, 4.643, 10.298], [5.538, 9.597, 10.718], [5.848, 6.997, 9.096], [1.526, 3.075, 7.2], [8.261, 9.441, 5.469], [9.2, 2.431, 10.898], [1.726, 1.472, 7.135], [7.762, 3.001, 11.375], [0.386, 8.279, 11.838], [8.939, 3.014, 6.115], [4.393, 4.19, 7.142], [9.164, 0.213, 7.592], [5.529, 4.785, 6.084], [3.358, 0.549, 10.689], [5.599, 0.946, 6.298], [9.341, 0.075, 5.975], [1.812, 7.472, 11.982], [7.541, 5.536, 7.654], [2.897, 3.779, 6.537], [4.082, 1.73, 12.82], [0.413, 10.182, 5.713], [8.28, 0.438, 8.913], [1.59, 6.965, 9.339], [4.138, 5.215, 8.375], [7.196, 8.347, 6.101], [1.758, 5.04, 11.027], [9.779, 7.093, 11.942], [0.499, 9.057, 10.392], [10.465, 0.499, 13.121], [1.628, 8.6, 9.308], [4.277, 0.713, 16.9], [1.435, 9.415, 7.953], [3.192, 10.084, 6.064], [8.231, 4.339, 5.412], [9.481, 0.782, 14.367], [5.116, 2.912, 7.838], [6.744, 0.899, 8.628], [8.366, 6.772, 9.848], [7.1, 5.345, 6.094], [7.702, 2.66, 7.139], [7.386, 6.855, 8.597], [3.138, 8.726, 9.882], [7.171, 6.848, 5.414], [1.276, 3.69, 10.323], [4.942, 5.777, 9.652], [2.755, 1.381, 11.957], [9.843, 1.386, 11.914], [4.208, 9.929, 9.891], [8.267, 6.881, 11.455], [7.018, 9.638, 11.38], [1.708, 10.411, 6.696], [7.702, 8.119, 7.631], [9.097, 1.572, 5.324], [4.844, 2.836, 13.727], [5.751, 3.822, 12.795], [4.488, 10.1, 8.294], [6.295, 1.896, 7.436], [10.452, 9.369, 12.922], [1.609, 0.788, 12.975], [5.653, 8.899, 6.119], [4.717, 10.113, 6.684], [10.487, 3.394, 6.626], [2.047, 2.589, 11.18], [2.311, 6.499, 10.75], [3.926, 6.334, 10.768], [4.913, 6.056, 22.676], [4.24, 7.902, 17.034], [5.288, 6.107, 17.369], [6.352, 9.56, 21.15], [0.08, 2.486, 17.489], [6.343, 9.474, 15.197], [9.06, 3.788, 16.63], [8.048, 0.776, 18.59], [2.857, 7.884, 18.582], [6.753, 7.636, 17.004], [6.601, 2.467, 18.905], [6.674, 6.032, 19.008], [2.471, 6.058, 22.625], [1.102, 2.559, 21.144], [10.164, 9.558, 22.676], [5.237, 0.809, 20.858], [9.141, 5.914, 18.43], [5.51, 2.379, 17.053], [1.498, 7.948, 17.038], [10.486, 7.809, 20.862], [5.437, 9.557, 17.206], [5.238, 7.808, 20.863], [1.074, 4.263, 17.259], [10.487, 4.309, 20.86], [0.141, 9.608, 17.486], [2.471, 2.559, 22.618], [3.951, 6.091, 18.919], [9.018, 4.307, 22.253], [6.355, 2.558, 21.154], [7.899, 4.254, 18.448], [10.164, 6.058, 22.676], [8.093, 7.743, 18.533], [3.935, 9.634, 18.798], [5.237, 4.307, 20.862], [2.513, 0.806, 20.662], [1.393, 6.164, 18.961], [1.103, 6.059, 21.15], [2.472, 9.562, 22.623], [3.765, 4.306, 22.25], [7.722, 2.561, 22.632], [7.765, 4.304, 20.669], [6.856, 0.849, 16.917], [2.647, 4.411, 18.528], [0.26, 6.296, 17.167], [7.765, 0.814, 20.669], [1.434, 2.527, 19.058], [7.764, 7.808, 20.668], [4.912, 9.558, 22.674], [3.765, 0.807, 22.248], [9.484, 7.97, 16.991], [6.352, 6.057, 21.152], [0.449, 5.781, 15.233], [3.766, 7.807, 22.251], [7.722, 9.562, 22.623], [6.65, 9.546, 18.886], [2.515, 4.31, 20.664], [1.404, 9.575, 19.045], [9.017, 7.808, 22.252], [10.166, 2.557, 22.673], [10.486, 0.808, 20.858], [5.264, 6.273, 15.135], [6.322, 4.296, 17.078], [4.913, 2.556, 22.676], [3.536, 5.076, 16.741], [1.421, 0.838, 17.088], [2.865, 0.872, 18.488], [7.722, 6.059, 22.625], [9.153, 2.599, 18.896], [9.182, 9.522, 18.929], [2.515, 7.808, 20.668], [1.102, 9.558, 21.148], [9.018, 0.808, 22.253], [7.355, 0.571, 14.551], [6.778, 7.499, 14.921], [8.214, 6.269, 14.84], [3.89, 2.749, 18.306], [3.24, 5.681, 14.773], [5.846, 2.171, 14.851], [7.311, 8.101, 11.961], [9.336, 4.628, 14.618], [9.459, 0.755, 17.121], [3.68, 3.701, 14.412]]}, "structure_after_r2SCAN": {"cell_angstrom": [10.5, 10.5, 28.0], "elements": "Si O O O O O O O O O Si O Si O O Si Si Si O O O O Si O O O O O Si O O Si O O O Si Si O O O O O O O O Si O Si O O Si Si Si O Si Si Si Si O O Si O O Si O O O Si O O Si O O O Hf Hf Hf O O Hf Hf O O O O Hf O O O Hf O O Hf O O O Hf O O Hf Hf Hf O Hf O O O O Hf O Hf O O O Hf Hf O O O O Hf O Hf O Hf O O O O Hf O O O O O O O Hf O O O O Hf Hf Sc Sc O O Bi O O Bi O O", "tags": "1011111110001011000010010010010011111100010010001011111110001100110001112112111111112222111212121212212112212222211121222121221212221121112112221111111111", "positions_angstrom": [[6.861, 4.269, 11.563], [1.604, 3.578, 8.733], [9.018, 1.756, 9.46], [10.269, 3.632, 10.672], [7.741, 5.557, 12.025], [8.15, 9.806, 10.067], [7.295, 0.262, 12.464], [6.062, 4.642, 10.191], [5.628, 9.534, 10.707], [5.848, 6.997, 9.096], [1.526, 3.075, 7.2], [8.261, 9.441, 5.469], [9.261, 2.401, 10.889], [1.726, 1.472, 7.135], [7.874, 3.018, 11.464], [0.512, 8.292, 11.842], [8.939, 3.014, 6.115], [4.393, 4.19, 7.142], [9.164, 0.213, 7.592], [5.529, 4.785, 6.084], [3.515, 0.587, 10.675], [5.599, 0.946, 6.298], [9.341, 0.075, 5.975], [1.929, 7.481, 11.976], [7.541, 5.536, 7.654], [2.897, 3.779, 6.537], [4.24, 1.769, 12.819], [0.413, 10.182, 5.713], [8.28, 0.438, 8.913], [1.678, 6.98, 9.328], [4.138, 5.215, 8.375], [7.196, 8.347, 6.101], [1.747, 5.073, 11.024], [9.901, 7.11, 11.873], [0.597, 9.08, 10.406], [10.646, 0.525, 13.02], [1.7, 8.614, 9.308], [4.918, 0.94, 16.725], [1.435, 9.415, 7.953], [3.192, 10.084, 6.064], [8.231, 4.339, 5.412], [9.691, 0.938, 14.23], [5.116, 2.912, 7.838], [6.744, 0.899, 8.628], [8.394, 6.822, 9.828], [7.1, 5.345, 6.094], [7.702, 2.66, 7.139], [7.386, 6.855, 8.597], [3.204, 8.738, 9.9], [7.171, 6.848, 5.414], [1.344, 3.693, 10.331], [4.995, 5.738, 9.638], [2.93, 1.435, 11.93], [10.007, 1.272, 11.733], [4.3, 9.917, 9.897], [8.372, 6.917, 11.437], [7.117, 9.661, 11.348], [1.708, 10.411, 6.696], [7.702, 8.119, 7.631], [9.097, 1.572, 5.324], [4.999, 2.928, 13.664], [5.736, 3.964, 12.645], [4.488, 10.1, 8.294], [6.295, 1.896, 7.436], [10.619, 9.381, 12.941], [1.773, 0.825, 12.912], [5.653, 8.899, 6.119], [4.717, 10.113, 6.684], [10.487, 3.394, 6.626], [2.233, 2.654, 11.153], [2.381, 6.495, 10.744], [3.989, 6.255, 10.783], [5.614, 6.296, 22.43], [4.888, 8.107, 16.807], [5.952, 6.33, 17.133], [7.053, 9.799, 20.903], [0.75, 2.73, 17.241], [6.751, 9.639, 14.985], [9.727, 4.051, 16.36], [8.712, 1.012, 18.325], [3.52, 8.094, 18.342], [7.407, 7.86, 16.745], [7.276, 2.686, 18.663], [7.357, 6.27, 18.756], [3.172, 6.298, 22.379], [1.802, 2.798, 20.898], [10.865, 9.798, 22.43], [5.938, 1.049, 20.612], [9.811, 6.148, 18.184], [6.124, 2.624, 16.884], [2.16, 8.17, 16.795], [11.187, 8.048, 20.615], [6.055, 9.764, 17.008], [5.939, 8.047, 20.616], [1.73, 4.514, 17.024], [11.188, 4.549, 20.614], [0.8, 9.841, 17.25], [3.172, 2.798, 22.371], [4.633, 6.313, 18.7], [9.719, 4.546, 22.007], [7.056, 2.798, 20.908], [8.573, 4.497, 18.196], [10.865, 6.297, 22.43], [8.753, 7.981, 18.274], [4.598, 9.841, 18.58], [5.938, 4.546, 20.616], [3.214, 1.045, 20.416], [2.062, 6.405, 18.718], [1.804, 6.298, 20.904], [3.172, 9.801, 22.376], [4.466, 4.545, 22.004], [8.423, 2.8, 22.386], [8.466, 4.543, 20.423], [7.486, 1.08, 16.636], [3.303, 4.647, 18.299], [0.917, 6.533, 16.934], [8.466, 1.053, 20.423], [2.098, 2.756, 18.805], [8.465, 8.047, 20.422], [5.613, 9.797, 22.427], [4.466, 1.046, 22.002], [10.143, 8.202, 16.75], [7.053, 6.296, 20.906], [1.128, 6.03, 14.978], [4.467, 8.046, 22.005], [8.423, 9.801, 22.376], [7.334, 9.782, 18.637], [3.216, 4.549, 20.417], [2.084, 9.824, 18.791], [9.718, 8.047, 22.006], [10.867, 2.796, 22.427], [11.187, 1.047, 20.612], [5.872, 6.429, 14.898], [6.977, 4.512, 16.841], [5.614, 2.795, 22.43], [4.176, 5.325, 16.528], [2.087, 1.073, 16.83], [3.505, 1.086, 18.254], [8.423, 6.299, 22.378], [9.819, 2.852, 18.632], [9.855, 9.759, 18.681], [3.216, 8.047, 20.421], [1.803, 9.798, 20.902], [9.719, 1.047, 22.006], [7.63, 0.787, 14.392], [7.325, 7.701, 14.64], [8.83, 6.511, 14.583], [4.545, 2.989, 18.114], [3.787, 5.867, 14.572], [6.164, 2.369, 14.673], [7.469, 8.159, 12.018], [9.989, 4.89, 14.364], [10.13, 0.999, 16.893], [3.86, 3.779, 14.401]]}, "run_times": ["melt and quench of 2 cells with the learned potential PET-MAD, 64 runs (154 atoms): 2,175 to 4,203 s each on 4 vCPUs (AMD EPYC, Intel Xeon).", "r²SCAN relaxation, 128 runs (154 atoms): 75 to 1,168 s each on 16 vCPUs (AMD EPYC, Intel Xeon).", "HSE06 single point, 4 runs (154 atoms): 345 to 671 s each on 16 vCPUs (AMD EPYC, Intel Xeon)."]}